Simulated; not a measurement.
{"formula": "Na4Pu3AsS8", "space_group": "R-3m", "property": "magnetic ground state among collinear orders", "method": {"name": "r²SCAN", "program": "dft", "known_error": "On compounds of Ce, Yb and the actinides in our tests, it told rightly whether a magnet has a net moment or is an antiferromagnet in 29 of 41, and gave moments to 30 of 43 that have no magnetic order."}, "notes": ["The moments are spins alone, and a site's is that within a sphere whose radius is about 0.4 of its atom's shortest bond.", "A label such as S1 counts that element's sites, in the structure's order.", "The values with spin–orbit coupling rest on a further run, with no atom moved and the spins started along c. All the others leave it out. A small change in an actinide's spin doesn't show that the coupling matters little.", "A partly filled 5f shell has several states in r²SCAN, and a calculation can end in one that is up to 0.1 eV per atom above the lowest, with another gap and another ranking of the magnetic orders.", "The moments on plutonium are the spins alone, without the orbital moment, which opposes the spin and is usually as large or larger. The real moments on plutonium, and their order, may be quite different, or they may vanish. With five 5f electrons plutonium's real moment is about 1 μB at most, and with six it is zero, so a larger spin here doesn't mean a larger real moment.", "r²SCAN puts the filled 5f levels of plutonium too high and the empty ones too low, so the real gap may be much wider than r²SCAN's.", "With spin–orbit coupling a gap in r²SCAN is usually too narrow, so it needn't be nearer the real one than the gap without."], "caution": "Some of these results are doubtful; see the notes after them.", "structure": {"cell": {"a": 8.036, "c": 19.709}, "sites": [["Na", "3a", 0, 0, 0], ["Na", "9e", 0.5, 0, 0], ["Pu", "9d", 0.5, 0, 0.5], ["As", "3b", 0, 0, 0.5], ["S", "6c", 0, 0, 0.2448], ["S", "18h", 0.1587, 0.8413, 0.5746]], "relaxed_in": "r²SCAN", "starting_structure": "a calculated one from the Alexandria database"}, "values": {"magnetic_order": "ferromagnetic", "kind_of_order_is_decided_in_this_method": false, "net_moment_μB_per_formula_unit": 15.0, "magnetisation_T": 0.48, "site_moments_μB": {"Pu": 4.72, "As": 0.04, "S1": -0.08, "S2": -0.05}, "with_spin_orbit": {"sizes_of_spin_moments_μB": {"Pu": 4.54}, "net_spin_moment_μB_per_formula_unit": 14.55}, "without_it_on_the_same_k_points": {"sizes_of_spin_moments_μB": {"Pu": 4.72}, "net_spin_moment_μB_per_formula_unit": 15.0}, "list_of_orders": [{"order": "parallel spins", "energy_meV_per_magnetic_atom": 0}, {"order": "spins opposed in none of the Pu–Pu pairs at 4.02 Å and half at 6.96 Å", "energy_meV_per_magnetic_atom": 0.4}, {"order": "spins opposed in 1/3 of the Pu–Pu pairs at 4.02 Å and 5/12 at 6.96 Å", "energy_meV_per_magnetic_atom": 14.6}, {"order": "spins opposed in 1/3 of the Pu–Pu pairs at 4.02 Å and half at 6.96 Å", "energy_meV_per_magnetic_atom": 14.7}]}, "ground_state": {"method": "r²SCAN", "program": "dft", "energy_above_hull_meV_per_atom": 43}, "notes_on_the_results": {"notes": ["By their coarse meshes of k-points, the list's energies can be several meV off.", "The magnetic order is undecided, since the lowest states are too close to rank with confidence. One of them has opposed spins and no net moment, and the values are for another.", "This is the lowest state found from eight collinear starts. The list's distances and energies, per Pu, are from rougher runs with fewer k-points, on the structure relaxed from parallel spins. With the full k-points, and relaxed only where that promised a gain, the best other state lies 0.3 meV per Pu higher. The list leaves out further states, from +26 up."]}}